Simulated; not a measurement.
{"fragment": "CH3NC(CH3)NCH", "formula": "C4H7N2", "face": "CoAl(110)", "about": "Part of a network of reactions for the thermal atomic layer deposition of CoAl on itself. The slab was cut from the crystal at rev-vdW-DF2's lattice (a = 2.839 Å), and is 6.2 Å thick, with its lowest 50% of atoms held and Al and Co outermost. It's the face that NiAl and RhAl have lowest in rev-vdW-DF2, and its surface energy is 5% above that of CoAl's own lowest, (210), at the middle of the film's range of chemical potentials. In rev-vdW-DF2's tests of this slab with Cl, CO and an adatom, a finer k-mesh than the energies' moved an energy of adsorption by up to 0.02 eV (0.8%), a wider cell (where the site was the same) by 0.006 eV (0.3%), and more held layers by 0.04 eV (1.9%), where the percentages are of those energies' mean size. The clean slab has no moment in rev-vdW-DF2, but r²SCAN+rVV10 has a magnetic state that is 41 meV an atom lower, which isn't used.", "method": "Plane-wave PAW DFT. rev-vdW-DF2 made the structures and vibrations, from starts that learned potentials proposed, and r²SCAN+rVV10, optB88-vdW and RPBE are single points on those structures. optB88-vdW is close kin to rev-vdW-DF2, so their agreement shows little, and RPBE has no dispersion, so it binds large fragments too weakly. A star marks what is adsorbed. Each fragment is alone in its cell on a clean face, where a film that grows is crowded and rough. Energies are electronic, with no zero-point energy unless they say so. The slab is Al32Co32, with its lowest 32 atoms held, in a cell of 0.91 nm² by 25 Å, with a dipole correction. Its k-mesh is 2×2 shifted for structures and 3×3 shifted for energies, which are extrapolated from a Gaussian smearing of 0.2 eV. Each energy had a search for lower electronic states. rev-vdW-DF2's also tested for a magnet, and the other methods have spin only where it found one. Free molecules and solids were relaxed in rev-vdW-DF2 too, in cells and meshes of their own, and each method has one cutoff for them and the slab. Atoms count as bonded within 1.22 times the sum of their covalent radii plus 0.1 Å, and hollows of different stacking aren't told apart. Wavenumbers are with the slab held still, so by the reduced mass the stretch of a bond to one of its atoms is too low, by up to about half where that atom is much the lighter.", "search": "The learned potential PET-MAD relaxed 112 starts, which were made by docking it at random sites. It then tried 96 changes to the lowest. Another learned potential relaxed 144 more starts. DFT relaxed 5 of the proposed structures.", "known_errors": ["Against 9 binding energies of H, O and small molecules on Ru, Rh and Ir, derived from measurements, the mean absolute error was 0.33 eV (29% of the mean size) in rev-vdW-DF2, 0.49 (43%) in r²SCAN+rVV10, 0.33 (29%) in optB88-vdW and 0.29 (25%) in RPBE. In rev-vdW-DF2, all of them were too strong. RPBE's error is mostly that of NH₃ and two alkanes, which it binds too weakly or not at all. In rev-vdW-DF2, 7 differences between them of over 0.2 eV (0.61 on average) were 25% off, and 100% had the right sign. So rev-vdW-DF2 missed our pass mark (0.2 eV and 25%, with differences under 50% off and 85% right in sign). Trends between faces are barely tested. No measured case had a halogen, a precursor or a large ligand, or was on Mo or a compound.", "A random 75 early fragments were searched again, about three times as hard and from another seed. In rev-vdW-DF2 that found a state over 0.1 eV lower (3% of a mean formation energy) in 6 of them, by at most 0.8 eV. The larger ones among them had had about 50 to 65 starts on PET-MAD, where later ones have 112."], "first_starts_that_became_something_else_on_PET-MAD": {"CH3CNCH3* + HCN*": 3, "CH3NC(CH3)NC* + H*": 2}, "formation_energy_eV": {"reaction": "4 CH4(g) + 2 NH3(g) → CH3NC(CH3)NCH* + 7.5 H2(g)", "rev-vdW-DF2": 3.47, "r²SCAN+rVV10": 3.96, "optB88-vdW": 3.41, "RPBE": 5.49, "range": "2.08 eV, 51% of their mean size (0.55 eV without RPBE)", "signs": "agree"}, "in_rev-vdW-DF2": {"bonded": "C to 1 Al and 2 Co; N to 1 Al and 1 Co; N to 1 Al", "bonds_to_the_slab_Å": {"C1–Co(s)": [1.9, 2.1], "C1–Al(s)": [2.4], "N3–Co(s)": [1.96], "N3–Al(s)": [2.03], "N9–Al(s)": [2.02]}, "own_bonds_Å": {"C1–N3": 1.4, "N3–C4": 1.38, "C4–C5": 1.49, "C4–N9": 1.3, "N9–C10": 1.46}, "bader_charge_e": -1.28, "bader_charges_e": {"C1": -0.11, "N3": -1.38, "C4": 1.01, "C5": 0.02, "N9": -1.33, "C10": 0.33}, "work_function_eV": {"clean": 5.0, "with_it": 3.51}, "d_band_centre_of_the_bonded_atoms_when_clean_eV": -0.72, "largest_move_of_a_slab_atom_Å": 0.17, "poses_and_their_eV_above_it_on_the_structures_mesh": [["C to 1 Al and 2 Co; N to 1 Al and 1 Co; N to 1 Al", 0.0], ["C to 1 Al and 2 Co; N to 1 Al and 1 Co (×2); C to 1 Co", 0.08], ["C to 2 Co; N to 1 Al and 1 Co; N to 1 Co", 0.09]], "structure_Å": "C1 0.00 0.00 1.33; H2 0.54 -0.39 2.21; N3 -0.38 1.34 1.44; C4 -0.24 2.22 2.50; C5 -0.36 1.69 3.89; H6 -1.26 1.07 3.97; H7 0.50 1.03 4.10; H8 -0.38 2.48 4.64; N9 -0.10 3.47 2.15; C10 -0.13 4.56 3.12; H11 0.77 4.55 3.75; H12 -1.03 4.51 3.76; H13 -0.16 5.51 2.56; Al(s) 1.70 -0.96 -0.06; Co(s) -0.79 -0.90 -0.14; Co(s) 0.79 1.28 -0.13; Al(s) -1.78 1.48 -0.02; Al(s) -0.01 3.78 0.15"}, "run_times": ["a search for a fragment's poses with the learned potential PET-MAD (77 atoms): 496 s on 16 vCPUs (AMD EPYC).", "relaxations with a learned potential, and not DFT (77 atoms): 28 s on one shared H100.", "rev-vdW-DF2 relaxation of a slab, 6 runs (64 to 77 atoms): 17 to 428 s each on 16 vCPUs (AMD EPYC, Intel Xeon).", "rev-vdW-DF2 single point on a slab, with a search for lower electronic states, 4 runs (64 to 77 atoms): 11 to 358 s each on 16 vCPUs (AMD EPYC).", "r²SCAN+rVV10 single point on a slab, with a search for lower electronic states, 2 runs (64 to 77 atoms): 66 to 81 s each on 16 vCPUs (AMD EPYC).", "optB88-vdW single point on a slab, with a search for lower electronic states, 2 runs (64 to 77 atoms): 23 to 33 s each on 16 vCPUs (AMD EPYC).", "RPBE single point on a slab, with a search for lower electronic states, 2 runs (64 to 77 atoms): 18 to 32 s each on 16 vCPUs (AMD EPYC, Intel Xeon).", "rev-vdW-DF2 force constants of an adsorbate by finite differences in the DFT code, 3 runs (77 atoms): 269 to 1,185 s each on 16 vCPUs (AMD EPYC, Intel Xeon)."]}